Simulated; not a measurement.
{"material": "amorphous Ge₄₂Sb₂₇Te₃₁", "nominal_atomic_percent": {"Ge": 42.0, "Sb": 27.0, "Te": 31.0}, "how_its_cells_were_made": "A learned potential (a NEP) cooled 6 melts of about 100 atoms (starting temperature 1200 K) at 0.7 K/ps, under 0.3 GPa, and another, PET-MAD, annealed them. VASP, in r²SCAN+rVV10 without spin, then relaxed each glass's atoms and volume at 0 K. The melts were cooled under a load, which was chosen to bring six trial glasses near their measured densities. So fast a quench leaves more disorder than a real glass has, and the composition may really crystallise or unmix.", "cells": 6, "density": {"method": "The volume that VASP's r²SCAN+rVV10 gave after the learned potential's quench.", "known_error": "It was about 4% under the measured density in 32 chalcogenide glasses and films.", "g_per_cm3": 5.67}, "thermal_conductivity": {"method": "Calculated by the harmonic theory of Allen and Feldman, in r²SCAN+rVV10 without spin, by our plane-wave PAW DFT code. That relaxed each cell's atoms again at its volume, to 0.003 eV/Å, and found its force constants by perturbation theory, at 300 eV and Γ. They were interpolated to 4×4×4 wavevectors. The long-ranged forces of the Born charges are left out in every cell, where the filled and empty levels at that k-point, which may be a defect's, lie within 0.5 eV, and the levels there are smeared by 0.05 eV. A mode's diffusivity sums its couplings to the others by the heat flux, and we gave that sum's delta function a Gaussian's standard deviation of 0.33 to 0.38 meV, which is four spacings of the lower half of the modes. The modes have Bose–Einstein statistics, and the structure is frozen at every temperature. Anharmonicity, the long free paths of sound waves, any electrons' heat and a film's interfaces are left out.", "known_error": "It usually reads low, and it failed its check on changes. For about 35 chalcogenide glasses and films at room temperature, it gave a median of about 0.75 of the measured value, and 0.6 to 1.15 for eight in ten. Most bulk selenides read about 0.7, as did Ge₂Sb₂Te₅, the best-measured film, while one laboratory's films and two Te-rich glasses mostly read high. It followed the changes among bulk Ge–Ga–Se glasses, but among like tellurides it did worse than assuming none. Other temperatures are unchecked, and many such glasses soften or crystallise below 600 K.", "numerical_tests": "In tests on about ten chalcogenide cells, another k-point moved the value at 300 K by up to 4%, and the recommended 500 eV by about 1% at most. Leaving out the Born charges' forces lowered it by 2 to 6%. VASP's force constants, with our own sum, gave 7% more in one cell. Twice the atoms moved GeSe₂'s by −1 ± 3%.", "at_300_k_w_per_m_k": 0.169, "its_standard_error_over_the_cells": 0.007, "by_cell_at_300_k_w_per_m_k": {"1": 0.2, "2": 0.163, "3": 0.171, "4": 0.156, "5": 0.163, "6": 0.16}, "thermal_diffusivity_at_300_k_mm2_per_s": 0.127, "by_temperature_w_per_m_k": {"100 K": 0.156, "150 K": 0.164, "200 K": 0.167, "250 K": 0.168, "300 K": 0.169, "400 K": 0.17, "500 K": 0.17, "600 K": 0.17}, "notes_on_the_results": {"cautions": ["Cell 2: It had an imaginary mode of 10.4 cm⁻¹ at Γ, and was pushed along that and relaxed again."]}}, "minimum_thermal_conductivity": {"method": "Cahill and Pohl's formula, for comparison, with the speeds of sound from Voigt's averages of VASP's r²SCAN+rVV10 elastic constants. For those a learned potential proposed how the ions follow a strain.", "known_error": "It reads high. For about 35 chalcogenides, the value at 300 K was a median 1.3 times the measured one, and 1.1 to 2.1 for eight in ten. Such cells' Young's moduli average about 14% under the measured ones, so the speeds are probably a little low.", "longitudinal_and_transverse_speeds_km_per_s": [2.78, 1.54], "at_300_k_w_per_m_k": 0.33, "at_high_temperature_w_per_m_k": 0.34}, "thermodynamics": {"method": "Our harmonic sums over the same r²SCAN+rVV10 modes of our DFT code, at constant volume.", "known_error": "They weren't checked against measurements. They leave out anharmonicity, expansion, the glass transition and the configurational entropy.", "heat_capacity_j_per_g_k": {"100 K": 0.184, "150 K": 0.212, "200 K": 0.224, "250 K": 0.23, "300 K": 0.234, "400 K": 0.237, "500 K": 0.239, "600 K": 0.24}, "vibrational_entropy_at_300_k_j_per_k_and_mole_of_atoms": 44.2, "zero_point_energy_mev_per_atom": 22.4}, "vibrations": {"method": "Our sums over the same harmonic r²SCAN+rVV10 modes and Allen–Feldman diffusivities of our DFT code, with the cells pooled. A participation ratio is 1 where all atoms share a mode's energy equally.", "known_error": "They weren't checked against measurements. In four cells of various glasses, VASP's wavenumbers agreed within about 5 cm⁻¹ (root mean square). So small a cell describes the lowest band poorly, and overstates a localised mode's participation ratio.", "columns": ["per cent of the modes", "their mean diffusivity in mm²/s", "per cent of the conductivity at 300 K", "their mean participation ratio at Γ"], "by_wavenumber_per_cm": {"0 to 20": [1.8, 0.631, 9.1, 0.28], "20 to 40": [8.8, 0.311, 22.3, 0.41], "40 to 60": [13.9, 0.229, 25.7, 0.47], "60 to 80": [14.8, 0.172, 20.5, 0.48], "80 to 100": [9.2, 0.112, 8.3, 0.38], "100 to 120": [5.7, 0.073, 3.3, 0.25], "120 to 140": [6.4, 0.062, 3.1, 0.23], "140 to 160": [8.7, 0.051, 3.5, 0.24], "160 to 180": [7.2, 0.028, 1.6, 0.17], "180 to 200": [6.1, 0.018, 0.8, 0.12], "200 to 220": [6.6, 0.018, 0.9, 0.1], "220 to 240": [4.7, 0.013, 0.5, 0.09], "240 to 260": [3.2, 0.007, 0.2, 0.06], "260 to 280": [2.4, 0.005, 0.1, 0.06], "280 to 300": [0.4, 0.001, 0.0, 0.04], "300 to 320": [0.1, 0.0, 0.0, 0.03]}}, "run_times": ["r²SCAN+rVV10 relaxation, perturbation theory and Allen–Feldman sums in our DFT code, 6 runs (97 to 103 atoms): 996 to 2,987 s each on 16 vCPUs (AMD EPYC)."]}